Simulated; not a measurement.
{"formula": "LiLa2TaO6", "space_group": "P2_1/c", "property": "Seebeck coefficient against doping and temperature", "of": {"carriers": "holes"}, "method": {"name": "Boltzmann equation at a constant relaxation time, on HSE06's bands with spin–orbit coupling, as our own script fitted them to its levels and r²SCAN's", "program": "The DFT code and BoltzTraP2 26.3.1", "known_error": "In our only tests with gaps over 1 eV in r²SCAN, on three oxides and TiCoSb, whose gaps reach 2.2 eV, it fell short of all 14 measured coefficients, typically by a third."}, "notes": ["BoltzTraP2 interpolated the bands from 227 k-points that symmetry leaves distinct, and misses further points near the edges by about 2 meV.", "Each mass is that of one parabolic band with as many holes and the same conductivity or Seebeck coefficient.", "The values without an axis are for grains of all orientations side by side. In so low a symmetry the axes are the conductivity's principal ones, which are found anew at each doping and temperature.", "While one sign of carrier conducts, the coefficient depends on how the relaxation time changes with energy, and not on its length. The second set of values has scattering in proportion to the density of states, which in doped crystals missed measurements by more, nearly always falling short, and sometimes had the wrong sign.", "Doping only moves the Fermi level in the static crystal's bands, which is crude at 10²¹ per cm³. Phonon drag and polarons are left out, and whether the crystal can be so doped or so heated isn't calculated.", "The remaining notes are on the crystal's structure and ground state.", "In a wide-gap oxide of Ti, V, Nb, Ta, Mo or W, the gap in r²SCAN is typically 0 to 15% below the measured edge of absorption, by our tests."], "caution": "Some of these results are doubtful; see the notes after them.", "values": {"net_doping_per_cm3": [1e+18, 1e+19, 1e+20, 1e+21], "seebeck_coefficient_microvolt_per_K": {"300 K": [778, 579, 381, 185], "600 K": [833, 635, 436, 238], "900 K": [871, 672, 474, 276]}, "seebeck_coefficient_with_scattering_by_density_of_states_microvolt_per_K": {"300 K": [721, 523, 326, 140], "600 K": [808, 610, 412, 217], "900 K": [858, 660, 461, 265]}, "seebeck_coefficient_by_axis_microvolt_per_K": {"best conducting": {"300 K": [774, 576, 378, 180], "600 K": [825, 627, 428, 229], "900 K": [860, 661, 463, 264]}, "second": {"300 K": [782, 584, 386, 192], "600 K": [838, 640, 441, 243], "900 K": [874, 675, 477, 279]}, "third": {"300 K": [777, 579, 381, 184], "600 K": [842, 644, 445, 248], "900 K": [886, 688, 490, 292]}}, "conductivity_over_relaxation_time_1e18_per_ohm_m_s": {"300 K": [0.0059, 0.059, 0.59, 5.3], "600 K": [0.0034, 0.034, 0.33, 3.1], "900 K": [0.0024, 0.024, 0.24, 2.3]}, "conductivity_over_relaxation_time_by_axis_1e18_per_ohm_m_s": {"best conducting": {"300 K": [0.0082, 0.082, 0.81, 7.3], "600 K": [0.0044, 0.044, 0.44, 4.1], "900 K": [0.003, 0.03, 0.3, 2.8]}, "second": {"300 K": [0.0058, 0.058, 0.57, 5.2], "600 K": [0.0034, 0.034, 0.34, 3.2], "900 K": [0.0025, 0.025, 0.24, 2.3]}, "third": {"300 K": [0.0038, 0.038, 0.38, 3.4], "600 K": [0.0022, 0.022, 0.22, 2.1], "900 K": [0.0017, 0.017, 0.17, 1.6]}}, "fermi_level_below_the_valence_band_top_eV": {"300 K": [-0.18, -0.12, -0.06, 0.01], "600 K": [-0.42, -0.3, -0.18, -0.05], "900 K": [-0.67, -0.49, -0.31, -0.13]}, "conductivity_mass_in_electron_masses": {"300 K": [4.7, 4.7, 4.8, 5.3], "600 K": [8.4, 8.4, 8.5, 9.1], "900 K": [12, 12, 12, 12]}, "seebeck_mass_in_electron_masses": {"300 K": [9.0, 9.0, 9.0, 8.4], "600 K": [6.9, 6.9, 6.9, 6.6], "900 K": [6.2, 6.2, 6.2, 6.0]}, "highest_power_factor_over_relaxation_time_1e10_W_per_m_K2_s": {"300 K": 18, "600 K": 18, "900 K": 17}, "doping_at_that_power_factor_per_cm3": {"300 K": 1e+21, "600 K": 1e+21, "900 K": 1e+21}, "seebeck_coefficient_at_that_power_factor_microvolt_per_K": {"300 K": 188, "600 K": 238, "900 K": 276}, "gap_of_these_bands_eV": 5.61}, "structure": {"cell": {"a": 5.625, "b": 5.774, "c": 9.723, "beta": 125.03}, "sites": [["Li", "2a", 0, 0, 0], ["La", "4e", 0.2378, 0.0498, 0.7481], ["Ta", "2d", 0.5, 0, 0.5], ["O", "4e", 0.1684, 0.1905, 0.454], ["O", "4e", 0.26, 0.7163, 0.4478], ["O", "4e", 0.354, 0.0313, 0.2602]], "relaxed_in": "r²SCAN", "starting_structure": "a calculated one from the Open Quantum Materials Database"}, "ground_state": {"method": "r²SCAN", "program": "dft", "energy_above_hull_meV_per_atom": 3, "magnetic_order": "none"}, "notes_on_the_results": {"notes": ["The bands are r²SCAN's, corrected by a fit to HSE06's own levels at 50 k-points. Near the edges the fit misses a point that is left out of it by about 20 meV, on average.", "The bands have a gap of 5.61 eV, against a gap of 4.46 eV in r²SCAN with spin–orbit coupling. HSE06 places f bands only roughly, so these results would be unreliable if the narrow f bands of La lay near a band edge, which this calculation doesn't tell.", "Within 0.3 eV of their top, the valence bands have maxima at the zone-boundary point k = (0.5, 0, 0) (one valley), at the zone-boundary point k = (0, 0.5, 0) (one valley, shared by 2 bands), at a point near k = (0.29, 0, −0.25) (2 valleys, 0.01 eV lower), at the zone-boundary point k = (0.5, 0, −0.5) (one valley, 0.04 eV lower) and further off at other points. Here k is in the reciprocal axes of the conventional cell. Near the conduction band's bottom the fit misses one of HSE06's own levels by 36 meV. Valleys with a barrier of under 15 meV between them count as one.", "The highest power factor is sought among the dopings of 10¹⁷ to 10²¹ per cm³ that give the coefficient the carriers' own sign, and leave the Fermi level within 0.5 eV of the gap. At 600 and 900 K it is still rising at one of those limits."]}, "run_times": {"this_property": ["r²SCAN+SOC single point with band energies, 7 runs (20 atoms, 36 k-points): from 18 s (bands at 8 k-points) to 74 s (bands at 68 k-points) on 16 vCPUs (Intel Xeon), summing to 5.4 min.", "Gaussian-process model of a hybrid's correction to the bands, 4 runs: 2 to 4 s each on 4 vCPUs, summing to 11 s.", "HSE06+SOC single point with band energies, 4 runs (20 atoms, 18 k-points, light settings): from 91 s (bands at 9 k-points) to 3.5 min (bands at 12 k-points) on 16 vCPUs, summing to 9.1 min.", "BoltzTraP2, band interpolation and Boltzmann transport (20 atoms, 20 bands, 227 irreducible k-points): 9 s on 4 vCPUs (AMD EPYC).", "BoltzTraP2, band interpolation and search for valleys (20 atoms, 20 bands, 227 irreducible k-points): 4 s on 4 vCPUs (AMD EPYC).", "Together these used 3.9 vCPU-hours."]}}